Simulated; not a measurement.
{"formula": "C14H32I4P2Se2", "space_group": "P-1", "property": "band gap", "method": {"name": "HSE06, without phonons or spin–orbit coupling, but for the values that name the coupling", "program": "dft", "known_error": ""}, "notes": ["The change that spin–orbit coupling makes to the gap is from HSE06 made self-consistent with it.", "Coordinates of k are in the reciprocal axes of the conventional cell."], "values": {"band_gap_eV": 2.7, "gap_type": "direct", "valence_top_at": "zone-boundary point k = (0.5, −0.5, 0)", "conduction_bottom_at": "zone-boundary point k = (0.5, −0.5, 0)", "least_direct_gap_eV": 2.7, "band_gap_with_spin_orbit_eV": 2.6, "least_direct_gap_with_spin_orbit_eV": 2.6}, "structure": {"cell": {"a": 7.75, "b": 9.34, "c": 9.34, "alpha": 105.73, "beta": 98.3, "gamma": 98.55}, "sites": [["C", "2i", 0.073, 0.0714, 0.0284], ["C", "2i", 0.1069, 0.4545, 0.1473], ["C", "2i", 0.1246, 0.9416, 0.3398], ["C", "2i", 0.2046, 0.1066, 0.3572], ["C", "2i", 0.2069, 0.3743, 0.2448], ["C", "2i", 0.2507, 0.4707, 0.411], ["C", "2i", 0.4021, 0.1256, 0.3502], ["H", "2i", 0.0189, 0.0779, 0.6659], ["H", "2i", 0.0156, 0.5224, 0.8145], ["H", "2i", 0.0579, 0.1466, 0.9581], ["H", "2i", 0.0743, 0.3905, 0.0272], ["H", "2i", 0.1291, 0.486, 0.4545], ["H", "2i", 0.1536, 0.8651, 0.2388], ["H", "2i", 0.1866, 0.912, 0.4378], ["H", "2i", 0.1928, 0.5622, 0.158], ["H", "2i", 0.2051, 0.0434, 0.0246], ["H", "2i", 0.1894, 0.1776, 0.4676], ["H", "2i", 0.3233, 0.5827, 0.4178], ["H", "2i", 0.3323, 0.4238, 0.485], ["H", "2i", 0.3298, 0.3545, 0.2038], ["H", "2i", 0.4234, 0.0531, 0.2436], ["H", "2i", 0.4645, 0.2424, 0.3644], ["H", "2i", 0.4701, 0.091, 0.4424], ["P", "2i", 0.0824, 0.1849, 0.2233], ["Se", "2i", 0.1798, 0.8128, 0.72], ["I", "2i", 0.3777, 0.7628, 0.9689], ["I", "2i", 0.3919, 0.2953, 0.7849]], "relaxed_in": "r²SCAN+rVV10", "starting_structure": "a measured one from the Crystallography Open Database"}, "ground_state": {"method": "r²SCAN+rVV10", "program": "dft", "energy_above_hull_meV_per_atom": 30, "band_gap_eV": 2.02, "band_gap_with_spin_orbit_eV": 1.94, "magnetic_order": "none"}, "notes_on_the_results": {"notes": ["The conduction bands are as low at the zone-boundary point k = (0, 0, 0.5), to within 0.01 eV."]}, "run_times": {"this_property": ["HSE06 single point with band energies (54 atoms, 18 k-points, bands at 7 k-points): 43 s on 32 vCPUs (Intel Xeon).", "HSE06 single point with band energies (54 atoms, 8 k-points, bands at 2 k-points): 34 s on 16 vCPUs (Intel Xeon).", "HSE06+SOC single point with band energies (54 atoms, 8 k-points, bands at 2 k-points): 80 s on 32 vCPUs (AMD EPYC).", "Together these used 75 vCPU-minutes."]}}